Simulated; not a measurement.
{"formula": "BaCu2S2", "space_group": "Pnma", "property": "surface energy and band edges", "of": {"face": "(0 0 1)", "termination": "Ba, with S at 0.10 Å beneath it as cut"}, "method": {"name": "r²SCAN on a slab", "program": "dft"}, "notes": ["The cut breaks 16.1 Ba–S (3.08 to 3.30 Å) and 5.4 Cu–S (2.37 Å) bonds per nm², for the two new faces together.", "The slab is bare and stoichiometric. A learned potential (PET-OMat) chose its cut and starting positions, from which r²SCAN relaxed it.", "The remaining notes are on the crystal's structure and ground state.", "A real form can lie above another if it is made at high pressure or temperature. DFT can also misrank two forms, as r²SCAN puts rutile above anatase, and hcp Co above bcc.", "r²SCAN puts Cu's and Ag's filled d levels too high, so such a compound's gap is typically 0.6 to 1.1 eV too narrow, and can close."], "caution": "Some of these results are doubtful; see the notes after them.", "structure": {"cell": {"a": 9.238, "b": 4.026, "c": 10.356}, "sites": [["Ba", "4c", 0.2394, 0.25, 0.1759], ["Cu", "4c", 0.0567, 0.25, 0.8858], ["Cu", "4c", 0.0828, 0.25, 0.4561], ["S", "4c", 0.3433, 0.25, 0.4586], ["S", "4c", 0.4814, 0.25, 0.8332]], "relaxed_in": "r²SCAN", "starting_structure": "a measured one from the Crystallography Open Database", "slab": {"atoms": 20, "thickness_A": 10.4, "surface_cell": {"a": 4.03, "b": 9.24, "gamma": 90.0}}}, "values": {"surface_energy_J_per_m2": null, "ionisation_energy_eV": null, "electron_affinity_eV": null}, "ground_state": {"method": "r²SCAN", "program": "dft", "energy_above_hull_meV_per_atom": 9, "magnetic_order": "none"}, "notes_on_the_results": {"notes": ["More than 3.5 Å below the face, neighbouring atoms move 0.5 Å against each other as the slab relaxes, so it may no longer be a piece of this crystal. So its figures are unreliable, and none is given as a value.", "The remaining notes are on the crystal's structure and ground state.", "The crystal lies 9 meV per atom above another structure of this formula, one from our own calculations in space group P2_1/c."], "on_the_method": {"known_error": "None applies, since it gives no value."}}, "run_times": {"this_property": ["The learned potential PET-OMat, first guess at the structure, which DFT may not use (20 atoms): 8 s on 4 vCPUs (AMD EPYC).", "The learned potential PET-OMat, screening and relaxations of candidate slabs, 3 runs (at most 128 atoms): from 55 s (1 face) to 8.8 min (13 faces) on 16 vCPUs (AMD EPYC), summing to 11 min.", "r²SCAN relaxation in a fixed cell, 2 runs (80 atoms, 4 k-points, cell with vacuum, 5 steps): 5 s each on one H100 GPU.", "r²SCAN relaxation in a fixed cell (20 atoms, 8 k-points, cell with vacuum, 5 steps): 41 s on 4 vCPUs (Intel Xeon 6975P-C).", "r²SCAN single point, 5 runs: from 19 s (20 atoms, 32 k-points) to 4.7 min (80 atoms, 4 k-points, cell with vacuum) on 4 vCPUs (Intel Xeon), summing to 8.3 min.", "r²SCAN relaxation in a fixed cell, 6 runs (cell with vacuum): from 15 s (20 atoms, 8 k-points, 5 steps) to 2.5 min (120 atoms, 4 k-points, 6 steps) on 16 vCPUs (AMD EPYC), summing to 7.2 min.", "r²SCAN single point, 7 runs (cell with vacuum): from 17 s (40 atoms, 15 k-points) to 70 s (120 atoms, 4 k-points) on 16 vCPUs (AMD EPYC), summing to 4.5 min.", "r²SCAN single point, 5 runs: from 16 s (20 atoms, 6 k-points, cell with vacuum) to 47 s (40 atoms, 8 k-points, cell with vacuum) on 4 vCPUs (AMD EPYC), summing to 2.3 min.", "r²SCAN single point with band energies, 4 runs (cell with vacuum): from 38 s (40 atoms, 15 k-points, bands at 21 k-points) to 4.2 min (120 atoms, 4 k-points, bands at 12 k-points) on 16 vCPUs (AMD EPYC), summing to 10 min.", "r²SCAN single point with band energies, 2 runs (20 atoms, bands at 1 k-point): 18 s (20 k-points) and 25 s (63 k-points) on 4 vCPUs (AMD EPYC).", "HSE06 single point with band energies (20 atoms, 63 k-points, bands at 2 k-points): 83 s on 16 vCPUs (AMD EPYC).", "HSE06 single point, 4 runs (cell with vacuum): from 24 s (20 atoms, 6 k-points) to 3.3 min (80 atoms, 2 k-points) on 16 vCPUs (AMD EPYC), summing to 8.4 min.", "Together these used 12 vCPU-hours and 10 s of an H100.", "These runs were for 5 cuts of its faces together."]}}